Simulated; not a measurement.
{"formula": "Ag2SnGeS4", "space_group": "Pmn2_1", "property": "point defect", "of": {"defect": "interstitial H"}, "method": {"name": "r²SCAN supercell at one k-point, searched from several starting structures in PBEsol, corrected for its size, and set against HSE06's band edges", "program": "VASP 6.6.1, with our DFT code for the band edges and the permittivity, and pydefect 0.10.1 for the correction", "known_error": "Hydrogen's levels were 0.07 eV from measured ones on average in eight semiconductors; formation energies were 0.5 eV off for Schottky and Frenkel pairs, nearly all in halides, and a like calculation of neutral oxygen vacancies was 0.8 eV off."}, "notes": ["Charges from +1 to −1 were calculated, in a supercell of 64 atoms whose images lie 12.5 Å apart. There, at one mean-value k-point, away from Γ, VASP relaxed twelve defect structures with PBEsol, and then, with r²SCAN, the best at each charge that the defect held. A relaxation stops, often at its first step in the second functional, once it is predicted to gain under 4 meV more in the first or 8 meV in the second, and that gain is counted. One that runs out of steps may have up to 50 meV left. The size correction (after Kumagai and Oba) uses a static permittivity of 10 to 25 by axis.", "H₂ is taken as no richer than at 1000 K and 1 bar, and all else is at 0 K. Steam and hydrogen's other gaseous compounds are counted only as solids at 0 K, so in a crystal that hydrogen reduces easily the true formation energy is higher.", "Only its likeliest places were calculated, so a lower one may have been missed. Only the nearest neighbours are listed, so longer bonds may be left out.", "The remaining notes are on the crystal's structure and ground state.", "r²SCAN puts Cu's and Ag's filled d levels too high, so such a compound's gap is typically 0.6 to 1.1 eV too narrow, and can close."], "caution": "Some of these results are doubtful; see the notes after them.", "values": {"host_band_gap_eV": 2.19, "stable_charges": [1, -1], "further_charges_may_be_stable": true, "transition_levels": [{"charges": "+1/-1", "above_valence_band_eV": 1.27, "below_conduction_band_eV": 0.92}], "formation_energy_with_fermi_level_at_valence_band_top_eV": {"+1": 0.4, "-1": 2.94}, "formation_energy_with_fermi_level_in_mid_gap_eV": 1.5, "growth_for_these_energies": {"favours_the_defect": "most", "chemical_potentials_from_elements_at_0_K_eV": {"H": -0.71}, "in_equilibrium_with": ["H₂ gas at 1000 K and 1 bar"]}}, "structure": {"cell": {"a": 9.177, "b": 6.549, "c": 6.229}, "sites": [["Ag", "4b", 0.2464, 0.2007, 0], ["Sn", "2a", 0, 0.7357, 0.0324], ["Ge", "2a", 0, 0.3385, 0.4964], ["S", "2a", 0, 0.347, 0.1324], ["S", "2a", 0, 0.663, 0.6123], ["S", "4b", 0.2037, 0.1863, 0.5945]], "relaxed_in": "r²SCAN", "starting_structure": "a calculated one from the Alexandria database"}, "ground_state": {"method": "r²SCAN", "program": "our DFT code", "energy_above_hull_meV_per_atom": 11, "magnetic_order": "none"}, "notes_on_the_results": {"notes": ["Aligned by the mean electrostatic potential, HSE06's valence-band top lies 0.27 eV below r²SCAN's, and its conduction-band bottom 0.15 eV above r²SCAN's, whose gap is 1.77 eV with the supercell's settings. These values leave out spin–orbit coupling, which narrows the ground state's gap by 0.02 eV. Unless it is said below, a deep level stays put while those edges move, so its depth changes by that edge's shift.", "The level (+1/−1) is where those two charges cross, but the charge 0 may be stable between them, since the search for a trapped electron found only one that has at most a quarter of its orbital on any one atom, and whose depth this method can't give. Such a carrier can still be a small polaron that one atom shares with its neighbours. By r²SCAN or r²SCAN+rVV10, with the self-interaction taken out, most that we examined had over two thirds of their orbital on seven atoms. The charge of −1 may not be stable at all, since the state at a charge of 0 may lie lower.", "At a charge of +1, it has 1 S at 1.36 Å. At a charge of −1, it has 1 Ge at 1.61 Å, and one Ge atom has moved 0.8 Å towards it.", "These further numbers aren't settled. A state at a charge of 0 isn't counted, since a carrier might trap itself more deeply. If it is counted, then by r²SCAN's own states, at +1, 0 and −1, the metastable (+1/0) lies 0.32 eV below the conduction-band bottom. At a charge of 0 the search for a trapped electron found one that is bound by 0.40 eV, but only 23% of it lies on its leading atom. The distortion that traps the electron costs 0.49 eV, so that its light would peak at 1.29 eV."]}, "run_times": {"this_property": ["Our DFT code, r²SCAN single point (16 atoms, 24 k-points): 12 s on 4 vCPUs (AMD EPYC).", "Our DFT code, HSE06 single point with band energies (16 atoms, 24 k-points, bands at 9 k-points): 3.4 min on 16 vCPUs (AMD EPYC).", "Our DFT code, r²SCAN single point with band energies (16 atoms, 64 k-points, bands at 4 k-points): 21 s on 4 vCPUs (Intel Xeon).", "Our DFT code, r²SCAN DFPT Γ-point phonons, permittivity and Born charges with their ground state (16 atoms, 36 k-points, 567-point k-mesh for the density and further k-points of its own for the field's response): 5.6 min on 16 vCPUs (AMD EPYC).", "pydefect, finite-size charge corrections, 16 runs: 2 to 3 s each on 4 vCPUs (AMD EPYC), summing to 35 s.", "Its runs, timed or not, include those on the perfect crystal, and any on an element, but not those behind its hull of competing phases."]}}